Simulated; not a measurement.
{"formula": "LiZnN", "space_group": "F-43m", "property": "Seebeck coefficient against doping and temperature", "of": {"carriers": "holes"}, "method": {"name": "Boltzmann equation at a constant relaxation time, on r²SCAN's bands with spin–orbit coupling", "program": "The DFT code and BoltzTraP2 26.3.1", "known_error": "In our only tests with gaps over 1 eV in r²SCAN, on three oxides and TiCoSb, whose gaps reach 2.2 eV, it fell short of all 14 measured coefficients, typically by a third."}, "notes": ["BoltzTraP2 interpolated the bands from 139 k-points that symmetry leaves distinct, and misses further points near the edges by about 1 meV.", "Each mass is that of one parabolic band with as many holes and the same conductivity or Seebeck coefficient.", "While one sign of carrier conducts, the coefficient depends on how the relaxation time changes with energy, and not on its length. The second set of values has scattering in proportion to the density of states, which in doped crystals missed measurements by more, nearly always falling short, and sometimes had the wrong sign.", "Doping only moves the Fermi level in the static crystal's bands, which is crude at 10²¹ per cm³. Phonon drag and polarons are left out, and whether the crystal can be so doped or so heated isn't calculated."], "caution": "Some of these results are doubtful; see the notes after them.", "values": {"net_doping_per_cm3": [1e+18, 1e+19, 1e+20, 1e+21], "seebeck_coefficient_microvolt_per_K": {"300 K": [617, 419, 227, 75], "600 K": [706, 508, 312, 134], "900 K": [710, 560, 363, 176]}, "seebeck_coefficient_with_scattering_by_density_of_states_microvolt_per_K": {"300 K": [541, 347, 175, 51], "600 K": [650, 454, 262, 97], "900 K": [-260, 481, 313, 134]}, "conductivity_over_relaxation_time_1e18_per_ohm_m_s": {"300 K": [0.03, 0.3, 3.1, 30], "600 K": [0.03, 0.3, 3.0, 30], "900 K": [0.031, 0.3, 3.0, 29]}, "undoped_seebeck_coefficient_microvolt_per_K": {"600 K": -569, "900 K": -349}, "undoped_seebeck_coefficient_with_scattering_by_density_of_states_microvolt_per_K": {"600 K": -841, "900 K": -548}, "undoped_conductivity_over_relaxation_time_1e18_per_ohm_m_s": {"600 K": 0.00026, "900 K": 0.014}, "undoped_carriers_of_each_sign_per_cm3": {"600 K": 1400000000000000.0, "900 K": 8e+16}, "fermi_level_below_the_valence_band_top_eV": {"300 K": [-0.11, -0.05, 0.02, 0.15], "600 K": [-0.28, -0.16, -0.04, 0.13], "900 K": [-0.48, -0.3, -0.12, 0.1]}, "conductivity_mass_in_electron_masses": {"300 K": [0.93, 0.92, 0.92, 0.94], "600 K": [0.93, 0.93, 0.93, 0.95], "900 K": [0.95, 0.95, 0.95, 0.97]}, "seebeck_mass_in_electron_masses": {"300 K": [2.6, 2.6, 2.6, 2.6], "600 K": [2.6, 2.6, 2.6, 2.6], "900 K": [2.6, 2.6, 2.6, 2.6]}, "highest_power_factor_over_relaxation_time_1e10_W_per_m_K2_s": {"300 K": 19, "600 K": 53, "900 K": 90}, "doping_at_that_power_factor_per_cm3": {"300 K": 4e+20, "600 K": 1e+21, "900 K": 1e+21}, "seebeck_coefficient_at_that_power_factor_microvolt_per_K": {"300 K": 133, "600 K": 136, "900 K": 176}, "gap_of_these_bands_eV": 1.04}, "structure": {"cell": {"a": 4.863}, "sites": [["Li", "4a", 0, 0, 0], ["Zn", "4b", 0.5, 0.5, 0.5], ["N", "4c", 0.25, 0.25, 0.25]], "relaxed_in": "r²SCAN", "starting_structure": "a measured one from the Crystallography Open Database"}, "ground_state": {"method": "r²SCAN", "program": "dft", "energy_above_hull_meV_per_atom": 0, "magnetic_order": "none"}, "notes_on_the_results": {"notes": ["The undoped crystal's own electrons and holes change the coefficient by 10 μV/K or more up to 10¹⁸ per cm³ at 900 K, and the second set's often at heavier doping and lower temperature too. Those values hang on the gap, and on giving electrons and holes the same relaxation time. r²SCAN usually makes a gap too narrow. HSE06 gives these bands a gap of 1.90 eV.", "The bands have a gap of 1.04 eV, against a gap of 1.05 eV without spin–orbit coupling.", "Within 0.3 eV of their top, the valence bands have maxima at Γ (one valley) and at Γ (one valley, shared by 2 bands, 0.02 eV lower).", "The undoped values hang on the gap, and the coefficient above all on the assumption that electrons and holes have the same relaxation time. At 600 and 900 K they hold only for a perfect crystal, since a real one's defects can outnumber so few carriers. At 600 K the coefficient can be tens of μV/K off, since the sums count no state over 18 kT from the Fermi level. At 300 K the gap is too wide for the sums to give them.", "The highest power factor is sought among the dopings of 10¹⁷ to 10²¹ per cm³ that give the coefficient the carriers' own sign, and leave the Fermi level within 0.5 eV of the gap. At 900 K it is still rising at one of those limits.", "The remaining notes are on the crystal's structure and ground state.", "Learned potentials relaxed some other structures of this formula and put them higher, and DFT didn't calculate them, so one may still be lower.", "At its size, the gap in r²SCAN is typically 20 to 40% too narrow, by our tests, and can be under half the real one."]}, "run_times": {"this_property": ["r²SCAN+SOC single point with band energies, 4 runs (3 atoms, 7×7×7 k-mesh): from 6 s (bands at 47 k-points) to 7 s (bands at 54 k-points) on 4 vCPUs (AMD EPYC), summing to 26 s.", "BoltzTraP2, band interpolation and Boltzmann transport (3 atoms, 8 bands, 139 irreducible k-points): 28 s on 4 vCPUs (AMD EPYC).", "BoltzTraP2, band interpolation and search for valleys (3 atoms, 8 bands, 139 irreducible k-points): 44 s on 4 vCPUs (AMD EPYC).", "Together these used 6.5 vCPU-minutes."]}}